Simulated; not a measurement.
{"formula": "Ba3Mg4Ga4", "space_group": "Immm", "property": "Bader charges", "method": {"name": "r²SCAN, with Bader's analysis of the density", "program": "our DFT code", "known_error": "In our tests on over 100 crystals, our DFT code's and VASP's mean charges of an element differed by 0.01 e in the median, and by about 0.3 e at most, in perchlorates, where our DFT code's match a calculation with all the electrons."}, "notes": ["Sites are numbered by element in the order of the structure's list, and are given only where an element's atoms differ by 0.05 e or more.", "A Bader charge is not an oxidation state: in a salt it's usually smaller, and in an alloy it also counts how the atoms share the space.", "Our own script averages the atoms' charges, and gives any maximum of the density on a bond between two like atoms of a non-metal or metalloid to those atoms."], "caution": "Some of these results are doubtful; see the notes after them.", "values": {"mean_charges_e": null}, "structure": {"cell": {"a": 4.813, "b": 4.806, "c": 28.157}, "sites": [["Ba", "2a", 0, 0, 0], ["Ba", "4j", 0.5, 0, 0.1498], ["Mg", "4i", 0, 0, 0.25], ["Mg", "4j", 0.5, 0, 0.4017], ["Ga", "4i", 0, 0, 0.4549], ["Ga", "4j", 0.5, 0, 0.3037]], "relaxed_in": "r²SCAN", "starting_structure": "a calculated one from the Alexandria database"}, "ground_state": {"method": "r²SCAN", "program": "our DFT code", "energy_above_hull_meV_per_atom": 59, "magnetic_order": "ferromagnetic"}, "notes_on_the_results": {"notes": ["A run for this analysis departs from the ground state's: a moment differs by 0.41 μB. So one of the two isn't converged, or they are in different states. For that reason its figures, which follow, don't count as the crystal's values.", "Bader charges, in e, as each element's mean: Ba +1.16, Mg +1.16 and Ga −2.03.", "Where an element's atoms differ, their charges by site are: Mg1 +1.33, Mg2 +0.98, Ga1 −1.56 and Ga2 −2.49.", "The atoms' regions have mean volumes, in Å³, of: Ba 31.2, Mg 12.9 and Ga 45.1.", "The remaining notes are on the crystal's structure and ground state.", "DFT often gives a metal weak moments that the real one lacks, so this one's may not be real.", "In its magnetic order, a distortion shifts atoms by up to 0.02 Å, which is averaged out in the structure that is given."]}, "run_times": {"this_property": ["Our DFT code, r²SCAN single point with Bader charges, 2 runs (22 atoms, 196 k-points, spin-polarised): 5.7 to 6.2 min each on 16 vCPUs (AMD EPYC)."]}}